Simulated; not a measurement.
{"formula": "CaFe6Ga6", "space_group": "Immm", "property": "electric field gradients and quadrupole couplings", "method": {"name": "r²SCAN", "program": "dft", "known_error": "In our tests on 74 crystals, none a known magnet or with a U, 83 quadrupole couplings lay typically 10% from the measured ones, but small ones can be far off, and in four salts with nearly degenerate d orbitals Fe's Mössbauer splittings were mostly 1.6 to 3 times too large."}, "notes": ["The gradients are for atoms at rest. Vzz is the tensor's principal value of largest size. A coupling is the size of eQVzz/h, for the isotope's tabulated quadrupole moment Q (Stone, IAEA, INDC(NDS)-0833, 2021). A site's number counts its element's sites in the structure's order.", "The gradients are those of the magnetic state, whose order, uneven filling of the orbitals or slight distortion can give a site a gradient or an asymmetry that the structure's symmetry forbids. Where it makes a site's atoms differ, the largest is given. An NQR line leaves out the hyperfine field of that order, which would split it.", "The remaining notes are on the crystal's structure and ground state.", "r²SCAN puts the magnetic metals Cr, Fe and Co too low in energy beside many of their compounds, so one that has been made can seem unstable, most of all where that element is among its competing phases.", "r²SCAN can give a metal moments that are too large, or that the real one lacks, and can choose the wrong order."], "caution": "Some of these results are doubtful; see the notes after them.", "structure": {"cell": {"a": 5.047, "b": 8.564, "c": 8.669}, "sites": [["Ca", "2a", 0, 0, 0], ["Fe", "4h", 0, 0.2532, 0.5], ["Fe", "8k", 0.25, 0.25, 0.25], ["Ga", "4g", 0, 0.3265, 0], ["Ga", "4i", 0, 0, 0.3432], ["Ga", "4j", 0.5, 0, 0.1833]], "relaxed_in": "r²SCAN", "starting_structure": "a calculated one from the Alexandria database"}, "values": {"sites": {"Ca": {"Vzz_1e21_V_per_m2": -0.27, "asymmetry": 0.95, "isotope": "43Ca", "quadrupole_coupling_size_MHz": 0.263, "highest_NQR_line_MHz": 0.051}, "Fe1": {"Vzz_1e21_V_per_m2": -7.09, "asymmetry": 0.37}, "Fe2": {"Vzz_1e21_V_per_m2": -6.69, "asymmetry": 0.46}, "Ga1": {"Vzz_1e21_V_per_m2": 12.0, "asymmetry": 0.06, "Vzz_axis": "along b (towards a neighbouring Ca)", "isotope": "69Ga", "quadrupole_coupling_size_MHz": 49.6, "highest_NQR_line_MHz": 24.8}, "Ga2": {"Vzz_1e21_V_per_m2": -11.4, "asymmetry": 0.57, "Vzz_axis": "along b", "isotope": "69Ga", "quadrupole_coupling_size_MHz": 47.0, "highest_NQR_line_MHz": 24.7}, "Ga3": {"Vzz_1e21_V_per_m2": -10.9, "asymmetry": 0.69, "Vzz_axis": "along b", "isotope": "69Ga", "quadrupole_coupling_size_MHz": 45.3, "highest_NQR_line_MHz": 24.4}}}, "ground_state": {"method": "r²SCAN", "program": "dft", "energy_above_hull_meV_per_atom": 43, "magnetic_order": "antiferromagnetic", "kind_of_order_is_decided_in_this_method": false}, "notes_on_the_results": {"notes": ["By Löwdin's projections, Ga1's p orbital along the axis of Vzz holds 0.62 electrons, and the two across it 0.86 each on average; Ga2's p orbital along the axis of Vzz holds 1.02 electrons, and the two across it 0.71 each on average; Ga3's p orbital along the axis of Vzz holds 1.02 electrons, and the two across it 0.75 each on average. These counts move charge from anions to cations, so they compare only between sites with like neighbours, and to about 0.03 electron. In our tests such counts followed large changes of a gradient, but not always those of about 10%.", "At Ca, Fe1 and Fe2, a coarser mesh of k-points may change the gradient by up to a quarter, or by 0.04 × 10²¹ V/m² where it is small.", "Where the asymmetry is near 1, Vzz's sign and axis say little.", "The remaining notes are on the crystal's structure and ground state.", "The magnetic order is undecided, since the lowest states are too close to rank with confidence."]}, "run_times": {"this_property": ["r²SCAN single point with electric field gradients, 2 runs (26 atoms, spin-polarised): 41 s (160 k-points) and 68 s (270 k-points) on 16 vCPUs (AMD EPYC).", "r²SCAN single point (26 atoms, 250 k-points, spin-polarised): 78 s on 16 vCPUs (AMD EPYC).", "Together these used 50 vCPU-minutes."]}}